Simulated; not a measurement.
{"formula": "Li2Mo2O5(SeO3)2", "space_group": "Pmn2_1", "property": "a calculation that gave no result", "of": "relaxed structure and ground state", "method": {"name": "AM05", "program": "VASP 6.6.1", "in_general": "The crystal is relaxed with density functional theory in VASP, a plane-wave PAW code, using AM05, a GGA functional, with spin. DFT starts from a learned potential's guess (PET-MAD or PET-OMat) where that lies near the starting structure, and from the starting structure too where the guess goes far. A few collinear magnetic orders are tried wherever a moment survives, and the relaxation keeps the starting symmetry unless such an order lowers it. All this is at 0 K, for perfectly ordered crystals, without zero-point energy, spin–orbit coupling, a Hubbard U or long-range dispersion forces. VASP gives the energies, forces and stresses, and our own optimiser moves the atoms and the cell, with the stress corrected for the finite cutoff."}, "notes": ["Its times may leave out other runs that it had begun."], "structure": {"relaxed_in": null, "starting_structure": "a measured one from the Crystallography Open Database", "before_relaxation": {"space_group": "Pmn2_1", "cell": {"a": 8.269, "b": 16.655, "c": 19.232}, "sites": [["Li", "2a", 0, 0.0016, 0], ["Li", "2a", 0, 0.0117, 0.4862], ["Li", "2a", 0, 0.4912, 0.2506], ["Li", "2a", 0, 0.4953, 0.7346], ["Li", "4b", 0.216, 0.3392, 0.4954], ["Li", "4b", 0.223, 0.1666, 0.2443], ["Li", "4b", 0.234, 0.6741, 0.4864], ["Li", "4b", 0.235, 0.838, 0.2448], ["Mo", "4b", 0.2011, 0.8625, 0.5733], ["Mo", "4b", 0.2022, 0.8428, 0.0637], ["Mo", "4b", 0.2037, 0.0024, 0.8477], ["Mo", "4b", 0.2042, 0.6478, 0.8172], ["Mo", "4b", 0.2061, 0.4896, 0.0961], ["Mo", "4b", 0.2066, 0.3508, 0.8149], ["Se", "2a", 0, 0.0107, 0.2245], ["Se", "2a", 0, 0.1726, 0.8814], ["Se", "2a", 0, 0.2366, 0.3904], ["Se", "2a", 0, 0.2642, 0.6385], ["Se", "2a", 0, 0.2661, 0.1167], ["Se", "2a", 0, 0.4655, 0.9284], ["Se", "2a", 0, 0.5183, 0.4701], ["Se", "2a", 0, 0.6584, 0.1257], ["Se", "2a", 0, 0.7058, 0.6767], ["Se", "2a", 0, 0.7807, 0.3693], ["Se", "2a", 0, 0.7983, 0.9206], ["Se", "2a", 0, 0.9834, 0.6806], ["O", "2a", 0, 0.0039, 0.7673], ["O", "2a", 0, 0.0078, 0.8986], ["O", "2a", 0, 0.1024, 0.2551], ["O", "2a", 0, 0.1826, 0.6853], ["O", "2a", 0, 0.2693, 0.8493], ["O", "2a", 0, 0.274, 0.0322], ["O", "2a", 0, 0.3126, 0.4442], ["O", "2a", 0, 0.4021, 0.7925], ["O", "2a", 0, 0.4801, 0.0161], ["O", "2a", 0, 0.4916, 0.1455], ["O", "2a", 0, 0.5989, 0.7867], ["O", "2a", 0, 0.613, 0.4939], ["O", "2a", 0, 0.7242, 0.8604], ["O", "2a", 0, 0.7544, 0.0942], ["O", "2a", 0, 0.7878, 0.6239], ["O", "2a", 0, 0.8003, 0.2857], ["O", "2a", 0, 0.8915, 0.0326], ["O", "2a", 0, 0.9177, 0.5523], ["O", "4b", 0.1546, 0.1971, 0.1355], ["O", "4b", 0.1548, 0.2505, 0.578], ["O", "4b", 0.1555, 0.2572, 0.3317], ["O", "4b", 0.1561, 0.7279, 0.7305], ["O", "4b", 0.1567, 0.4736, 0.5182], ["O", "4b", 0.1572, 0.616, 0.0809], ["O", "4b", 0.157, 0.9625, 0.2691], ["O", "4b", 0.159, 0.4019, 0.92], ["O", "4b", 0.1586, 0.7119, 0.3798], ["O", "4b", 0.1604, 0.1331, 0.8372], ["O", "4b", 0.1613, 0.92, 0.6756], ["O", "4b", 0.162, 0.7701, 0.9706], ["O", "4b", 0.1678, 0.9822, 0.4151], ["O", "4b", 0.1704, 0.0925, 0.5247], ["O", "4b", 0.1696, 0.4099, 0.2693], ["O", "4b", 0.1714, 0.065, 0.0435], ["O", "4b", 0.1712, 0.5716, 0.2944], ["O", "4b", 0.172, 0.4907, 0.6656], ["O", "4b", 0.1996, 0.873, 0.1486], ["O", "4b", 0.2009, 0.7931, 0.5076], ["O", "4b", 0.217, 0.902, 0.8334], ["O", "4b", 0.2223, 0.6094, 0.8992], ["O", "4b", 0.2358, 0.2891, 0.7452], ["O", "4b", 0.2369, 0.3889, 0.0828]]}}, "notes_on_the_results": {"notes": ["It was stopped before it finished."]}, "run_times": {"this_calculation": ["The learned potential PET-MAD, first guess at the structure, which DFT may not use (204 atoms): 54 s on 4 vCPUs (Intel Xeon).", "VASP, AM05 single point, unfinished (204 atoms, 4 k-points, spin-polarised, light settings): 10 h on 32 vCPUs (AMD EPYC).", "Together these used 320 vCPU-hours."]}}